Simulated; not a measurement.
{"formula": "MnTiO3", "space_group": "R3c", "property": "band gap", "method": {"name": "HSE06, without phonons or spin–orbit coupling", "program": "dft", "known_error": "In our tests on 44 magnetic insulators of 3d metals, HSE06 missed the measured gap, mostly an edge of absorption, by 0.7 eV on average, and was usually too wide."}, "notes": ["HSE06's band edges were sought on its k-mesh, at points where the ground state's bands lie at or near their edges, and where its own levels pointed to a narrower gap. So a place that symmetry doesn't fix is usually taken from those bands, and is only rough.", "Excitations within a partly filled d shell can absorb light far below this gap.", "Coordinates of k are in the reciprocal axes of the conventional cell.", "The remaining notes are on the crystal's structure and ground state.", "The measured crystal that matches it was made under high pressure, and may be only metastable at normal pressure.", "A real form can lie above another if it is made at high pressure or temperature. DFT can also misrank two forms, as r²SCAN puts rutile above anatase, and hcp Co above bcc.", "r²SCAN+U can choose the wrong magnetic order, or give one to a crystal that really has none."], "caution": "The crystal's structure or ground state is in some doubt; see the notes after the results.", "values": {"band_gap_eV": 3.32, "gap_type": "indirect, but nearly direct", "valence_top_at": "near k = (0.36, 0.1, 0.26)", "conduction_bottom_at": "near k = (0.25, 0.38, 1)", "least_direct_gap_eV": 3.33, "least_direct_gap_at": "near k = (0.17, 0.06, 0.21)", "sizes_of_the_largest_moments_within_atomic_spheres_μB": {"Mn": 4.18}}, "measured": ["Measured: ordered moment 3.9 μB (for Mn, 2 K, neutron diffraction).", "Measured: ordered moment 3.9 μB (for Mn, at 2 K, by neutron diffraction)."], "structure": {"cell": {"a": 5.203, "c": 13.777}, "sites": [["Mn", "6a", 0, 0, 0], ["Ti", "6a", 0, 0, 0.2219], ["O", "18b", 0.0568, 0.342, 0.2851]], "relaxed_in": "r²SCAN+U (U = 1.7 eV on Mn and 1.4 eV on Ti)", "starting_structure": "a measured one from the Crystallography Open Database"}, "ground_state": {"method": "r²SCAN+U", "program": "dft", "energy_above_hull_meV_per_atom": 37, "band_gap_eV": 2.38, "magnetic_order": "antiferromagnetic"}, "notes_on_the_results": {"notes": ["The remaining notes are on the crystal's structure and ground state.", "The crystal lies 37 meV per atom above another structure of this formula, a measured one (COD 9007384) in space group R-3."]}, "run_times": {"this_property": ["HSE06 single point with band energies (10 atoms, 4×4×4 k-mesh, bands at 7 k-points, spin-polarised): 33 s on 16 vCPUs (AMD EPYC)."]}}